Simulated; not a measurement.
{"formula": "CaLa4N4", "space_group": "I4/m", "property": "Bader charges", "method": {"name": "r²SCAN, with Bader's analysis of the density", "program": "our DFT code", "known_error": "In our tests on over 100 crystals, our DFT code's and VASP's mean charges of an element differed by 0.01 e in the median, and by about 0.3 e at most, in perchlorates, where our DFT code's match a calculation with all the electrons."}, "notes": ["A Bader charge is not an oxidation state: in a salt it's usually smaller, and in an alloy it also counts how the atoms share the space.", "Our own script averages the atoms' charges, and gives any maximum of the density on a bond between two like atoms of a non-metal or metalloid to those atoms.", "Electrons between the atoms, as in an electride, count as an atom's unless the density has a maximum there.", "The remaining notes are on the crystal's structure and ground state.", "r²SCAN can give a metal moments that are too large, or that the real one lacks, and can choose the wrong order."], "caution": "The crystal's structure or ground state is in some doubt; see the notes after the results.", "structure": {"cell": {"a": 8.291, "c": 5.327}, "sites": [["Ca", "2a", 0, 0, 0], ["La", "8h", 0.184, 0.385, 0], ["N", "8h", 0.0947, 0.7019, 0]], "relaxed_in": "r²SCAN", "starting_structure": "a calculated one from the Alexandria database"}, "values": {"mean_charges_e": {"Ca": 1.35, "La": 1.6, "N": -1.85}, "mean_basin_volumes_Å3": {"Ca": 15.2, "La": 22.8, "N": 17.8}, "electrons_outside_the_atoms_per_formula_unit": 0.31}, "ground_state": {"method": "r²SCAN", "program": "our DFT code", "energy_above_hull_meV_per_atom": 33, "magnetic_order": "ferromagnetic", "kind_of_order_is_decided_in_this_method": false}, "notes_on_the_results": {"notes": ["The density has maxima away from the nuclei, whose 0.31 electrons per formula unit belong to no atom.", "The basins leave out 3% of the cell, where the density is under 0.001 electrons per bohr³ or belongs to no atom.", "The remaining notes are on the crystal's structure and ground state.", "The magnetic order is undecided, since a rougher run with opposed spins, which are slight within the atomic spheres, ended near or below parallel spins and wasn't followed up."]}, "run_times": {"this_property": ["Our DFT code, r²SCAN single point with Bader charges (9 atoms, 500 k-points, spin-polarised): 19 s on 16 vCPUs (AMD EPYC)."]}}